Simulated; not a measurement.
{"material": "amorphous SiO₂/largely crystalline HfO₂ with an oxide layer of 75% Ra and 25% Ta", "family": "dipole layers between amorphous silica and largely crystalline hafnia", "design": {"dopant": "Ra", "codopant": "Ta", "share": 25}, "added_cations_1e14_per_cm2": {"Ra": 5.44, "Ta": 1.81}, "method": "Learned potentials made this structure. NEP89 quenched the two films, and PET-MAD relaxed them, and then, with every mass set to 25 u, melted the middle of the stack at 5000 K, held it at 3200 K for 4.5 ps, cooled it to 1400 K in 9 ps and then to 100 K, and relaxed it. r²SCAN at 500 eV (PAW, Γ point, dipole correction) then relaxed it for up to 12 steps, towards 0.12 eV/Å. Atoms tagged 0 stayed where the potentials put them, and those tagged 2 moved as one body. The undoped stacks' and crystalline oxides' values were calculated beforehand in the DFT code, with the same PAW files. A threshold shift is the vacuum step of a blank, which is the same stack with a layer of HfO₂, less this stack's.", "check_against_measurements": "This method missed its check: for six elements, differences between mean shifts were 0.32 V off, where 0.25 was allowed and predicting no change gives 0.44. That supports a large change's direction, and not its size. The other quantities are unchecked. No measured shift was compared for Ra.", "limits": "There is no silicon channel, gate metal or fixed charge, and the layer was put at the interface by hand. The potentials have no explicit long-range electrostatics. PET-MAD's energies favour large dipoles more than r²SCAN's do, so it probably exaggerates differences between layers. The slab's free faces can set its gap. The melt's height is fixed by an assumed volume for each oxide, which the added thickness mostly repeats.", "note": "This is one small glass. Its step scatters from glass to glass by 0.6 to 1.2 V, depending on the layer, so only the mean of many is a prediction. A state's shares are as the DFT code divides it among the atoms, and another division would give other shares.", "zero_of_the_shifts": "The blank only adds HfO₂ to HfO₂, which should shift nothing, yet its vacuum step lies 0.26 ± 0.05 V from that of the stack with no layer, for an unknown cause. So the zero of these shifts is unsure by about that much, and those from the blank were mostly more negative than the measured ones.", "threshold_shift_of_all_cells_V": {"mean": -0.951, "standard_error": 0.089, "cells": 128, "mean_from_the_stack_with_no_layer": -0.686}, "r2SCAN": {"vacuum_step_hafnia_less_silica_eV": -2.599, "slab_gap_eV": 3.012, "highest_filled_state_shares": {"Si": 0.04, "O": 0.92, "Hf": 0.0, "Ra": 0.03, "Ta": 0.0}, "lowest_empty_state_shares": {"Si": 0.0, "O": 0.4, "Hf": 0.6, "Ra": 0.0, "Ta": 0.0}, "threshold_shift_V": 0.682, "largest_force_left_eV_per_angstrom": 0.749, "dopants": {"Ra": {"effective_coordination_number": 5.46, "oxygen_bond_angstrom": 2.775, "share_of_its_oxygens_on_Si": 0.48, "share_of_its_oxygens_on_Hf": 0.41}, "Ta": {"effective_coordination_number": 4.22, "oxygen_bond_angstrom": 1.9, "share_of_its_oxygens_on_Si": 0.11, "share_of_its_oxygens_on_Hf": 0.56}}, "Si_O_Si_bridges": 44, "oxygens_on_one_Si": 8, "O_O_bonds": 0}, "structure_from_the_learned_potentials": {"cell_angstrom": [10.5, 10.5, 30.0], "elements": "Si Si O O Si O Si O O O O O Si O O O Si O O O O Si O O Si O O O O O Si O O O O O O Si O O Si O O O Si O O O O O O Si O Si O O O Si O Si Si O Si Si Si Si Si O Si O Si O O O O Hf O Hf O O Hf O O Hf Hf Hf O Hf Hf O Hf O O O O O O O O Hf Hf O O O Hf Hf O Hf O O O O O Hf O O Hf Hf O O O Hf O O O O O Hf O O O Hf Hf O O O O Hf Hf Hf O O O O O O Ra Ra O O O Ra O O O Ra Ta O O Ta O Ra Ra", "tags": "1110110010101001010011110011100110001110111001110010000001111010000001102221222211111211211112222121222122122211211222111121112111222122112121211111111111111111111", "positions_angstrom": [[1.313, 5.935, 13.809], [10.173, 4.542, 11.396], [9.41, 7.482, 10.042], [8.092, 8.083, 7.749], [0.204, 2.804, 9.069], [0.419, 5.351, 15.008], [3.524, 4.917, 7.774], [3.116, 3.634, 6.83], [2.43, 8.752, 10.394], [4.098, 6.416, 5.282], [4.186, 3.035, 11.34], [0.769, 2.7, 5.853], [4.269, 5.349, 13.393], [2.774, 8.664, 6.252], [2.64, 6.227, 7.415], [7.672, 1.447, 9.689], [5.498, 5.743, 5.914], [0.313, 4.198, 9.948], [1.29, 6.825, 5.326], [4.812, 10.078, 5.846], [5.087, 8.775, 9.833], [4.582, 4.456, 10.611], [0.485, 5.62, 12.324], [3.754, 0.41, 10.79], [6.309, 0.128, 6.04], [5.06, 5.32, 7.421], [5.345, 8.538, 12.362], [4.934, 6.631, 14.13], [3.564, 4.656, 9.378], [6.863, 2.955, 7.484], [2.055, 2.389, 6.809], [5.171, 1.981, 9.238], [4.346, 5.536, 11.8], [10.346, 6.828, 7.668], [1.585, 2.335, 8.367], [8.13, 5.674, 8.762], [1.641, 7.502, 13.804], [7.471, 0.656, 11.097], [6.056, 1.221, 11.687], [6.619, 6.899, 5.858], [10.205, 1.621, 11.818], [10.363, 1.665, 10.175], [6.809, 6.944, 10.824], [3.594, 10.123, 8.281], [2.75, 7.057, 6.021], [8.588, 4.994, 11.272], [6.169, 4.522, 10.226], [7.362, 9.543, 10.954], [6.418, 1.572, 5.281], [9.166, 7.465, 5.426], [8.712, 0.958, 12.078], [3.431, 10.082, 6.675], [10.021, 4.987, 5.916], [7.791, 7.989, 6.141], [2.642, 0.963, 6.311], [6.151, 4.342, 5.307], [6.517, 0.387, 7.625], [5.75, 8.073, 13.884], [2.751, 5.094, 13.866], [3.631, 9.546, 9.791], [4.773, 1.649, 10.764], [9.66, 3.036, 7.836], [7.432, 5.56, 10.22], [9.029, 7.041, 8.588], [10.364, 6.546, 6.056], [6.956, 3.012, 5.85], [6.589, 1.735, 8.511], [8.534, 3.008, 5.454], [9.867, 3.431, 6.262], [10.124, 3.187, 12.303], [6.171, 8.421, 10.957], [7.341, 9.453, 5.588], [5.978, 7.409, 24.713], [8.371, 9.158, 22.705], [3.171, 0.408, 24.66], [5.268, 3.898, 19.099], [5.649, 2.159, 22.902], [9.788, 0.405, 23.191], [5.978, 0.409, 24.713], [3.121, 9.16, 22.703], [0.348, 7.521, 19.401], [8.01, 4.656, 16.528], [3.601, 1.946, 15.501], [2.819, 2.249, 20.644], [0.287, 0.324, 19.262], [7.122, 9.158, 24.29], [1.704, 7.424, 20.899], [8.327, 2.041, 20.527], [4.536, 7.409, 23.186], [4.238, 5.768, 19.065], [2.873, 9.171, 20.609], [2.579, 9.824, 16.169], [4.195, 9.098, 19.07], [5.649, 5.658, 22.901], [3.12, 2.16, 22.704], [0.729, 0.405, 24.716], [3.12, 5.662, 22.704], [6.868, 5.205, 19.315], [8.419, 3.91, 24.665], [8.293, 5.747, 20.652], [1.874, 5.656, 24.291], [5.978, 3.91, 24.715], [0.399, 9.157, 22.903], [1.54, 1.433, 18.074], [7.123, 5.658, 24.291], [1.874, 2.156, 24.291], [9.416, 1.787, 18.872], [7.123, 2.158, 24.291], [0.728, 3.907, 24.719], [3.169, 3.908, 24.659], [9.549, 7.401, 21.044], [4.226, 7.436, 21.056], [8.37, 2.16, 22.707], [5.505, 7.515, 19.424], [1.53, 9.115, 18.962], [3.17, 7.409, 24.662], [9.786, 7.406, 23.191], [4.537, 3.91, 23.187], [1.736, 0.512, 20.688], [9.118, 3.914, 20.962], [7.021, 7.414, 20.756], [2.786, 5.676, 20.494], [0.398, 5.657, 22.904], [6.66, 1.893, 15.216], [7.326, 7.936, 14.036], [9.281, 6.097, 18.846], [0.398, 2.157, 22.906], [5.563, 0.472, 19.444], [4.318, 3.906, 20.982], [1.577, 6.113, 18.697], [0.73, 7.406, 24.716], [1.875, 9.155, 24.29], [9.786, 3.906, 23.192], [9.5, 9.169, 19.024], [8.419, 7.409, 24.666], [8.42, 0.407, 24.664], [4.266, 0.382, 21.029], [8.14, 9.194, 20.578], [4.538, 0.41, 23.188], [3.238, 0.804, 17.138], [5.649, 9.159, 22.9], [9.591, 0.373, 21.039], [8.37, 5.661, 22.706], [6.723, 9.254, 19.044], [5.101, 9.082, 14.945], [0.788, 0.734, 12.537], [3.017, 10.259, 13.536], [7.353, 9.833, 16.21], [6.598, 2.394, 19.462], [5.2, 3.881, 17.056], [6.097, 7.049, 17.486], [0.383, 3.947, 17.539], [3.996, 2.139, 19.01], [5.183, 4.111, 13.973], [8.714, 7.337, 16.437], [3.276, 7.404, 16.544], [7.819, 6.178, 17.484], [1.774, 3.891, 20.335], [5.217, 0.522, 17.434], [5.234, 2.918, 15.462], [7.078, 0.402, 20.864], [8.41, 5.616, 14.114], [0.277, 8.626, 11.61]]}, "structure_after_r2SCAN": {"cell_angstrom": [10.5, 10.5, 30.0], "elements": "Si Si O O Si O Si O O O O O Si O O O Si O O O O Si O O Si O O O O O Si O O O O O O Si O O Si O O O Si O O O O O O Si O Si O O O Si O Si Si O Si Si Si Si Si O Si O Si O O O O Hf O Hf O O Hf O O Hf Hf Hf O Hf Hf O Hf O O O O O O O O Hf Hf O O O Hf Hf O Hf O O O O O Hf O O Hf Hf O O O Hf O O O O O Hf O O O Hf Hf O O O O Hf Hf Hf O O O O O O Ra Ra O O O Ra O O O Ra Ta O O Ta O Ra Ra", "tags": "1110110010101001010011110011100110001110111001110010000001111010000001102221222211111211211112222121222122122211211222111121112111222122112121211111111111111111111", "positions_angstrom": [[0.899, 5.878, 13.824], [10.058, 4.576, 11.359], [9.395, 7.472, 10.042], [8.092, 8.083, 7.749], [0.2, 2.811, 9.073], [-0.095, 5.194, 14.874], [3.524, 4.917, 7.774], [3.116, 3.634, 6.83], [2.417, 8.718, 10.366], [4.098, 6.416, 5.282], [4.139, 3.014, 11.331], [0.769, 2.7, 5.853], [3.883, 5.417, 13.459], [2.774, 8.664, 6.252], [2.64, 6.227, 7.415], [7.66, 1.464, 9.69], [5.498, 5.743, 5.914], [0.26, 4.216, 9.942], [1.29, 6.825, 5.326], [4.812, 10.078, 5.846], [5.085, 8.816, 9.872], [4.482, 4.478, 10.652], [0.254, 5.722, 12.267], [3.708, 0.43, 10.765], [6.309, 0.128, 6.04], [5.06, 5.32, 7.421], [5.423, 8.557, 12.425], [4.308, 6.843, 14.119], [3.51, 4.657, 9.377], [6.863, 2.955, 7.484], [2.055, 2.389, 6.809], [5.157, 1.998, 9.203], [4.176, 5.504, 11.866], [10.346, 6.828, 7.668], [1.585, 2.335, 8.367], [8.13, 5.674, 8.762], [1.229, 7.421, 14.068], [7.442, 0.667, 11.09], [6.011, 1.23, 11.663], [6.619, 6.899, 5.858], [10.156, 1.665, 11.816], [10.345, 1.682, 10.18], [6.77, 6.955, 10.813], [3.594, 10.123, 8.281], [2.75, 7.057, 6.021], [8.451, 4.922, 11.236], [6.063, 4.573, 10.247], [7.369, 9.557, 10.968], [6.418, 1.572, 5.281], [9.166, 7.465, 5.426], [8.653, 1.024, 12.088], [3.431, 10.082, 6.675], [10.021, 4.987, 5.916], [7.791, 7.989, 6.141], [2.642, 0.963, 6.311], [6.151, 4.342, 5.307], [6.517, 0.387, 7.625], [5.473, 8.062, 13.992], [2.349, 5.058, 13.788], [3.606, 9.537, 9.795], [4.742, 1.651, 10.711], [9.66, 3.036, 7.836], [7.364, 5.579, 10.184], [9.029, 7.041, 8.588], [10.364, 6.546, 6.056], [6.956, 3.012, 5.85], [6.589, 1.735, 8.511], [8.534, 3.008, 5.454], [9.867, 3.431, 6.262], [10.063, 3.231, 12.29], [6.166, 8.44, 10.99], [7.341, 9.453, 5.588], [5.57, 8.531, 24.726], [7.963, 10.28, 22.719], [2.763, 1.53, 24.674], [4.93, 5.021, 19.072], [5.241, 3.281, 22.916], [9.38, 1.527, 23.205], [5.57, 1.531, 24.727], [2.713, 10.282, 22.717], [-0.04, 8.57, 19.374], [7.972, 5.562, 16.701], [3.296, 2.398, 15.622], [2.497, 3.394, 20.669], [-0.094, 1.389, 19.23], [6.714, 10.28, 24.304], [1.31, 8.515, 20.906], [7.989, 3.161, 20.553], [4.128, 8.531, 23.2], [3.918, 6.888, 19.036], [2.489, 10.294, 20.594], [2.376, 10.357, 16.123], [3.752, 10.425, 18.931], [5.241, 6.78, 22.914], [2.712, 3.282, 22.718], [0.321, 1.528, 24.73], [2.712, 6.784, 22.718], [6.566, 6.215, 19.293], [8.011, 5.032, 24.679], [7.897, 6.837, 20.653], [1.466, 6.778, 24.305], [5.57, 5.032, 24.728], [-0.009, 10.279, 22.917], [1.101, 2.183, 17.806], [6.715, 6.78, 24.305], [1.466, 3.278, 24.305], [9.109, 2.921, 18.939], [6.715, 3.28, 24.305], [0.32, 5.029, 24.733], [2.761, 5.031, 24.673], [9.151, 8.52, 21.066], [3.854, 8.658, 20.972], [7.962, 3.282, 22.72], [5.124, 8.724, 19.282], [1.156, 10.185, 18.998], [2.762, 8.531, 24.676], [9.378, 8.528, 23.205], [4.129, 5.032, 23.201], [1.377, 1.678, 20.615], [8.746, 5.018, 21.05], [6.613, 8.513, 20.631], [2.41, 6.796, 20.424], [-0.01, 6.779, 22.918], [6.618, 2.636, 15.393], [6.919, 7.53, 14.456], [8.971, 7.075, 18.962], [-0.01, 3.279, 22.92], [5.219, 1.669, 19.472], [3.955, 5.039, 21.013], [1.237, 7.189, 18.714], [0.322, 8.528, 24.73], [1.467, 10.277, 24.304], [9.378, 5.028, 23.206], [9.11, 10.273, 19.052], [8.011, 8.531, 24.679], [8.012, 1.529, 24.677], [3.91, 1.474, 21.066], [7.752, 10.296, 20.566], [4.13, 1.532, 23.202], [2.824, 1.262, 17.247], [5.241, 10.282, 22.914], [9.212, 1.47, 21.074], [7.962, 6.783, 22.72], [6.314, 10.435, 19.041], [4.847, 9.281, 14.858], [0.724, 0.798, 12.572], [3.078, 11.03, 13.565], [7.011, 10.408, 16.067], [6.252, 3.53, 19.544], [4.921, 4.747, 17.092], [5.918, 8.12, 17.522], [-0.007, 4.809, 17.476], [3.657, 3.225, 19.077], [4.846, 4.326, 14.2], [8.711, 8.455, 16.799], [2.808, 7.831, 16.22], [7.638, 7.172, 17.473], [1.43, 4.997, 20.322], [4.966, 1.765, 17.408], [4.985, 3.277, 15.881], [6.712, 1.52, 20.887], [7.773, 4.989, 14.025], [0.284, 8.629, 11.699]]}, "run_times": ["melt and quench of 2 cells with the learned potential PET-MAD, 64 runs (163 atoms): 2,093 to 5,482 s each on 4 vCPUs (AMD EPYC, Intel Xeon).", "r²SCAN relaxation, 128 runs (163 atoms): 359 to 2,235 s each on 16 vCPUs (AMD EPYC, Intel Xeon).", "HSE06 single point, 4 runs (163 atoms): 521 to 1,198 s each on 16 vCPUs (AMD EPYC, Intel Xeon)."]}